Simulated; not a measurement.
{"material": "amorphous SiO₂/largely crystalline HfO₂ with an oxide layer of 75% Al and 25% Te", "family": "dipole layers between amorphous silica and largely crystalline hafnia", "design": {"dopant": "Al", "codopant": "Te", "share": 25}, "added_cations_1e14_per_cm2": {"Al": 5.44, "Te": 1.81}, "method": "Learned potentials made this structure. NEP89 quenched the two films, and PET-MAD relaxed them, and then, with every mass set to 25 u, melted the middle of the stack at 5000 K, held it at 3200 K for 4.5 ps, cooled it to 1400 K in 9 ps and then to 100 K, and relaxed it. r²SCAN at 500 eV (PAW, Γ point, dipole correction) then relaxed it for up to 12 steps, towards 0.12 eV/Å. Atoms tagged 0 stayed where the potentials put them, and those tagged 2 moved as one body. The undoped stacks' and crystalline oxides' values were calculated beforehand in the DFT code, with the same PAW files. A threshold shift is the vacuum step of a blank, which is the same stack with a layer of HfO₂, less this stack's.", "check_against_measurements": "This method missed its check: for six elements, differences between mean shifts were 0.32 V off, where 0.25 was allowed and predicting no change gives 0.44. That supports a large change's direction, and not its size. The other quantities are unchecked. Measured with Al alone, in other stacks: +40 mV for each 10¹⁴/cm² (Suarez-Segovia et al., IEEE Electron Device Letters), and +0.12 V for 0.56 nm of its oxide (Zheng et al., IEEE Transactions on Electron Devices, 2022). No measured shift was compared for Te.", "limits": "There is no silicon channel, gate metal or fixed charge, and the layer was put at the interface by hand. The potentials have no explicit long-range electrostatics. PET-MAD's energies favour large dipoles more than r²SCAN's do, so it probably exaggerates differences between layers. The slab's free faces can set its gap. The melt's height is fixed by an assumed volume for each oxide, which the added thickness mostly repeats.", "note": "This is one small glass. Its step scatters from glass to glass by 0.6 to 1.2 V, depending on the layer, so only the mean of many is a prediction. A state's shares are as the DFT code divides it among the atoms, and another division would give other shares.", "zero_of_the_shifts": "The blank only adds HfO₂ to HfO₂, which should shift nothing, yet its vacuum step lies 0.26 ± 0.05 V from that of the stack with no layer, for an unknown cause. So the zero of these shifts is unsure by about that much, and those from the blank were mostly more negative than the measured ones. This layer's mean shift is negative from the blank and positive from the stack with no layer, so the calculation doesn't show which way it moves a threshold.", "threshold_shift_of_all_cells_V": {"mean": -0.056, "standard_error": 0.079, "cells": 127, "mean_from_the_stack_with_no_layer": 0.21}, "r2SCAN": {"vacuum_step_hafnia_less_silica_eV": -1.834, "slab_gap_eV": 2.683, "highest_filled_state_shares": {"O": 0.96, "Si": 0.0, "Hf": 0.01, "Al": 0.02, "Te": 0.0}, "lowest_empty_state_shares": {"O": 0.44, "Si": 0.0, "Hf": 0.08, "Al": 0.01, "Te": 0.47}, "threshold_shift_V": 0.275, "largest_force_left_eV_per_angstrom": 0.112, "dopants": {"Al": {"effective_coordination_number": 4.16, "oxygen_bond_angstrom": 1.796, "share_of_its_oxygens_on_Si": 0.38, "share_of_its_oxygens_on_Hf": 0.62}, "Te": {"effective_coordination_number": 3.05, "oxygen_bond_angstrom": 1.909, "share_of_its_oxygens_on_Si": 0.33, "share_of_its_oxygens_on_Hf": 0.33}}, "Si_O_Si_bridges": 42, "oxygens_on_one_Si": 12, "O_O_bonds": 0}, "structure_from_the_learned_potentials": {"cell_angstrom": [10.5, 10.5, 29.0], "elements": "O O Si O O O O Si Si O O Si O O O Si O O Si Si Si O O Si O O O Si O O Si Si O O O O O Si Si O O O Si Si O O Si O O Si O O O O O O O O O Si O Si Si O O O O Si Si O O Si O Hf O Hf O Hf Hf O O Hf Hf O O O O Hf O O O O O O O Hf O Hf O Hf O Hf O O Hf O O Hf O O O Hf O Hf O O O O O Hf O O O Hf O O O O Hf Hf O Hf Hf Hf O O O Hf O O O O O Hf O O O O Al O O O Al O Al O Te Al Al O O Al O Te O", "tags": "011101000101001110010010000011001100010010101110111010100001101011110111112211121121222211222112111112122111222222221111121112121221121222211222111111111111111111111", "positions_angstrom": [[2.293, 9.936, 7.25], [8.059, 1.367, 10.716], [5.319, 9.338, 9.677], [2.377, 5.532, 10.838], [10.026, 10.475, 7.456], [1.799, 10.464, 11.788], [7.614, 9.796, 6.147], [3.198, 8.731, 6.656], [0.568, 2.601, 8.724], [7.794, 1.507, 15.524], [9.346, 1.275, 5.359], [3.708, 9.238, 14.39], [1.461, 1.271, 8.731], [9.196, 4.045, 5.49], [4.393, 3.946, 12.97], [6.422, 6.308, 9.909], [5.94, 10.476, 10.777], [6.15, 9.936, 8.302], [1.002, 10.329, 8.15], [8.763, 5.432, 11.877], [3.392, 6.002, 7.532], [3.493, 7.612, 7.809], [10.462, 0.432, 13.895], [0.441, 7.893, 5.856], [5.853, 1.203, 6.341], [0.282, 7.858, 7.497], [1.754, 5.787, 7.599], [6.083, 5.442, 6.798], [5.874, 7.862, 10.022], [5.994, 2.613, 11.38], [0.398, 6.431, 8.308], [9.341, 2.633, 6.279], [7.9, 6.168, 10.635], [3.705, 3.284, 10.56], [2.081, 8.043, 5.584], [0.166, 2.857, 7.182], [4.703, 9.292, 6.174], [2.845, 4.368, 9.779], [6.062, 10.117, 6.686], [10.09, 9.16, 5.275], [5.512, 5.231, 10.787], [6.029, 2.026, 8.802], [3.561, 4.453, 16.472], [9.2, 10.286, 6.05], [1.091, 9.4, 9.486], [1.452, 3.797, 9.28], [2.149, 9.326, 10.719], [9.614, 5.577, 7.712], [0.019, 1.875, 11.817], [4.931, 3.826, 11.482], [9.693, 2.652, 9.476], [6.267, 6.156, 8.241], [2.274, 4.815, 17.431], [4.55, 5.86, 6.331], [2.168, 9.595, 14.597], [10.116, 6.56, 5.344], [7.469, 5.895, 6.025], [5.995, 3.833, 6.802], [8.076, 2.392, 7.259], [6.517, 1.539, 10.315], [3.859, 7.634, 14.059], [9.087, 5.544, 6.135], [9.268, 2.423, 10.997], [3.85, 4.76, 8.502], [3.71, 9.398, 10.056], [1.833, 7.917, 11.508], [8.776, 3.845, 11.548], [1.107, 6.506, 11.181], [6.465, 2.39, 7.284], [10.34, 5.977, 12.08], [0.269, 6.692, 9.822], [1.043, 1.036, 12.786], [7.406, 4.611, 19.613], [8.233, 0.375, 19.447], [4.711, 0.583, 21.716], [8.203, 1.845, 23.295], [8.117, 9.492, 18.074], [0.962, 8.598, 19.008], [4.486, 6.947, 19.701], [6.449, 2.996, 23.724], [2.822, 4.585, 20.07], [6.275, 2.314, 16.419], [9.949, 4.43, 22.192], [0.649, 1.532, 16.177], [4.71, 5.833, 21.71], [9.956, 0.554, 23.669], [1.199, 0.588, 21.711], [4.705, 7.092, 23.292], [9.775, 7.375, 19.002], [6.388, 7.134, 15.442], [9.958, 8.246, 23.722], [8.206, 8.561, 21.909], [4.708, 8.56, 21.903], [6.409, 10.26, 20.138], [2.708, 3.684, 15.299], [4.704, 1.845, 23.295], [7.552, 1.992, 18.414], [8.701, 4.846, 15.155], [6.268, 8.044, 12.746], [8.897, 3.477, 18.881], [5.052, 5.941, 18.258], [1.2, 1.846, 23.294], [1.302, 2.789, 18.438], [1.2, 3.312, 21.902], [1.202, 7.096, 23.289], [3.294, 1.836, 19.599], [4.629, 8.778, 18.552], [0.827, 3.418, 16.313], [6.459, 0.555, 23.666], [4.702, 3.307, 21.9], [2.952, 5.803, 23.654], [9.956, 9.682, 22.195], [8.198, 5.838, 21.712], [2.951, 4.426, 22.19], [8.2, 3.311, 21.904], [1.194, 5.836, 21.709], [4.26, 9.431, 15.942], [2.804, 9.762, 20.112], [6.35, 7.391, 20.223], [9.093, 7.953, 16.942], [9.379, 6.552, 15.629], [2.953, 8.243, 23.72], [5.39, 0.595, 17.657], [4.505, 0.246, 19.578], [10.19, 4.77, 20.005], [6.453, 5.803, 23.668], [9.563, 4.106, 17.16], [6.453, 8.245, 23.725], [0.76, 10.125, 15.866], [6.458, 9.678, 22.198], [8.211, 0.588, 21.713], [1.193, 1.146, 19.586], [7.979, 6.518, 19.648], [6.451, 4.43, 22.194], [9.76, 1.845, 19.742], [9.95, 2.997, 23.722], [2.953, 0.554, 23.662], [8.204, 7.093, 23.296], [2.952, 2.994, 23.72], [7.579, 10.456, 13.261], [10.153, 9.859, 20.058], [1.205, 8.562, 21.898], [9.949, 5.804, 23.664], [2.956, 9.678, 22.195], [4.302, 3.362, 17.493], [2.234, 1.896, 13.411], [9.291, 9.557, 15.626], [0.599, 8.335, 17.047], [6.147, 9.806, 12.686], [7.524, 6.694, 17.672], [4.583, 5.47, 15.814], [8.023, 5.511, 13.316], [8.683, 0.347, 14.488], [6.952, 4.295, 16.253], [3.616, 2.754, 14.042], [4.562, 10.104, 13.352], [5.508, 6.678, 13.792], [2.967, 3.404, 18.725], [1.318, 5.56, 19.889], [1.35, 10.407, 18.058], [2.217, 7.065, 19.468], [6.107, 5.842, 16.784], [4.955, 2.161, 15.031], [5.771, 9.286, 17.053], [10.283, 3.861, 14.689]]}, "structure_after_r2SCAN": {"cell_angstrom": [10.5, 10.5, 29.0], "elements": "O O Si O O O O Si Si O O Si O O O Si O O Si Si Si O O Si O O O Si O O Si Si O O O O O Si Si O O O Si Si O O Si O O Si O O O O O O O O O Si O Si Si O O O O Si Si O O Si O Hf O Hf O Hf Hf O O Hf Hf O O O O Hf O O O O O O O Hf O Hf O Hf O Hf O O Hf O O Hf O O O Hf O Hf O O O O O Hf O O O Hf O O O O Hf Hf O Hf Hf Hf O O O Hf O O O O O Hf O O O O Al O O O Al O Al O Te Al Al O O Al O Te O", "tags": "011101000101001110010010000011001100010010101110111010100001101011110111112211121121222211222112111112122111222222221111121112121221121222211222111111111111111111111", "positions_angstrom": [[2.293, 9.936, 7.25], [8.136, 1.467, 10.701], [5.386, 9.394, 9.705], [2.414, 5.587, 10.804], [10.026, 10.475, 7.456], [1.93, 10.59, 11.76], [7.614, 9.796, 6.147], [3.198, 8.731, 6.656], [0.568, 2.601, 8.724], [8.054, 1.945, 15.435], [9.346, 1.275, 5.359], [3.952, 9.588, 14.387], [1.461, 1.271, 8.731], [9.196, 4.045, 5.49], [4.564, 4.169, 12.934], [6.491, 6.372, 9.876], [6.045, 10.557, 10.766], [6.15, 9.936, 8.302], [1.002, 10.329, 8.15], [8.838, 5.548, 11.856], [3.392, 6.002, 7.532], [3.493, 7.612, 7.809], [10.675, 0.762, 13.852], [0.441, 7.893, 5.856], [5.853, 1.203, 6.341], [0.282, 7.858, 7.497], [1.754, 5.787, 7.599], [6.083, 5.442, 6.798], [5.94, 7.914, 10.017], [6.072, 2.703, 11.357], [0.398, 6.431, 8.308], [9.341, 2.633, 6.279], [7.975, 6.23, 10.592], [3.763, 3.348, 10.599], [2.081, 8.043, 5.584], [0.166, 2.857, 7.182], [4.703, 9.292, 6.174], [2.867, 4.381, 9.79], [6.062, 10.117, 6.686], [10.09, 9.16, 5.275], [5.583, 5.306, 10.727], [6.029, 2.026, 8.802], [3.837, 4.849, 16.334], [9.2, 10.286, 6.05], [1.132, 9.43, 9.503], [1.498, 3.766, 9.29], [2.219, 9.406, 10.714], [9.614, 5.577, 7.712], [0.172, 2.024, 11.692], [5.024, 3.933, 11.444], [9.685, 2.802, 9.448], [6.267, 6.156, 8.241], [2.58, 5.285, 17.294], [4.55, 5.86, 6.331], [2.421, 9.988, 14.574], [10.116, 6.56, 5.344], [7.469, 5.895, 6.025], [5.995, 3.833, 6.802], [8.076, 2.392, 7.259], [6.587, 1.618, 10.302], [4.089, 7.995, 14.028], [9.087, 5.544, 6.135], [9.332, 2.545, 10.982], [3.85, 4.76, 8.502], [3.78, 9.464, 10.063], [1.906, 7.996, 11.503], [8.841, 3.94, 11.605], [1.175, 6.587, 11.166], [6.465, 2.39, 7.284], [10.411, 6.077, 12.068], [0.324, 6.747, 9.812], [1.24, 1.264, 12.688], [7.682, 5.125, 19.591], [8.554, 0.872, 19.341], [5.051, 1.156, 21.615], [8.543, 2.418, 23.194], [8.388, 9.913, 18.054], [1.273, 9.112, 18.909], [4.808, 7.482, 19.606], [6.789, 3.569, 23.623], [3.134, 5.13, 19.964], [6.546, 2.758, 16.334], [10.289, 5.004, 22.092], [0.843, 2.002, 16.09], [5.05, 6.406, 21.61], [10.296, 1.128, 23.568], [1.539, 1.162, 21.611], [5.045, 7.666, 23.191], [10.113, 7.855, 18.947], [6.647, 7.514, 15.328], [10.298, 8.819, 23.621], [8.546, 9.134, 21.808], [5.048, 9.133, 21.803], [6.734, 10.819, 20.05], [2.965, 4.009, 15.223], [5.044, 2.418, 23.194], [7.845, 2.485, 18.326], [8.968, 5.316, 15.127], [6.489, 8.341, 12.679], [9.161, 3.982, 18.822], [5.332, 6.491, 18.145], [1.54, 2.419, 23.193], [1.616, 3.292, 18.337], [1.54, 3.886, 21.802], [1.542, 7.669, 23.188], [3.607, 2.374, 19.505], [4.982, 9.307, 18.5], [1.086, 3.876, 16.238], [6.799, 1.128, 23.566], [5.042, 3.88, 21.799], [3.292, 6.376, 23.554], [10.296, 10.256, 22.095], [8.538, 6.412, 21.611], [3.291, 4.999, 22.089], [8.54, 3.885, 21.804], [1.534, 6.409, 21.608], [4.48, 9.77, 15.955], [3.132, 10.317, 20.008], [6.672, 7.915, 20.129], [9.397, 8.398, 16.86], [9.656, 7.053, 15.488], [3.293, 8.816, 23.62], [5.69, 1.068, 17.537], [4.83, 0.799, 19.482], [10.512, 5.286, 19.916], [6.793, 6.377, 23.567], [9.839, 4.612, 17.11], [6.793, 8.818, 23.625], [1.009, 10.59, 15.801], [6.798, 10.252, 22.097], [8.551, 1.161, 21.613], [1.517, 1.658, 19.474], [8.285, 7.037, 19.55], [6.791, 5.003, 22.094], [10.076, 2.359, 19.62], [10.29, 3.57, 23.621], [3.293, 1.127, 23.562], [8.544, 7.666, 23.195], [3.292, 3.568, 23.619], [7.806, 10.771, 13.237], [10.491, 10.386, 19.963], [1.545, 9.136, 21.797], [10.289, 6.378, 23.564], [3.296, 10.252, 22.094], [4.61, 3.84, 17.408], [2.44, 2.141, 13.288], [9.517, 10.019, 15.628], [0.893, 8.805, 16.966], [6.384, 10.088, 12.664], [7.831, 7.131, 17.579], [4.864, 5.861, 15.691], [8.129, 5.737, 13.299], [8.904, 0.737, 14.439], [7.221, 4.734, 16.213], [3.807, 2.99, 13.995], [4.842, 10.456, 13.385], [5.711, 7.0, 13.731], [3.267, 3.938, 18.627], [1.626, 6.108, 19.794], [1.655, 10.91, 17.946], [2.543, 7.599, 19.376], [6.381, 6.288, 16.694], [5.169, 2.506, 15.019], [6.05, 9.765, 16.961], [10.546, 4.348, 14.628]]}, "run_times": ["melt and quench of 2 cells with the learned potential PET-MAD, 64 runs (165 atoms): 1,908 to 4,987 s each on 4 vCPUs (AMD EPYC, Intel Xeon).", "r²SCAN relaxation, 128 runs (165 atoms): 108 to 736 s each on 16 vCPUs (AMD EPYC, Intel Xeon).", "HSE06 single point, 4 runs (165 atoms): 373 to 729 s each on 16 vCPUs (AMD EPYC, Intel Xeon)."]}